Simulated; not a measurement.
{"formula": "Na3ThF7", "space_group": "Cm", "property": "effective masses", "method": {"name": "r²SCAN without spin–orbit coupling or phonons, as the bare bands' conductivity masses, averaged over each edge's carriers at 300 K", "program": "The DFT code and BoltzTraP2 26.3.1"}, "notes": ["A carrier's mass is the harmonic mean over directions.", "The distance to the next band is the least at one k-point, among the states within 0.1 eV of the edge.", "In reality an actinide's 5f bands are much changed by spin–orbit coupling and by correlation, which are left out, so the figures for any edge that is made of them are only a rough guide.", "Coordinates of k are in the reciprocal axes of the conventional cell.", "The remaining notes are on the crystal's structure and ground state.", "The gap of a halide in r²SCAN is typically 25 to 35% too narrow, by our tests.", "With spin–orbit coupling a gap in r²SCAN is usually too narrow, so it needn't be nearer the real one than the gap without."], "caution": "Some of these results are doubtful; see the notes after them.", "structure": {"cell": {"a": 7.803, "b": 8.113, "c": 6.615, "beta": 125.07}, "sites": [["Na", "2a", 0, 0, 0], ["Na", "4b", 0.0295, 0.2731, 0.59], ["Th", "2a", 0.4825, 0, 0.0534], ["F", "2a", 0.1254, 0, 0.7636], ["F", "2a", 0.3569, 0, 0.2942], ["F", "2a", 0.669, 0, 0.8839], ["F", "4b", 0.1836, 0.3083, 0.3421], ["F", "4b", 0.3986, 0.2427, 0.8402]], "relaxed_in": "r²SCAN", "starting_structure": "a calculated one from the Alexandria database"}, "values": {"electron_mass_mₑ": 0.77, "electron_masses_by_direction_mₑ": {"along a": 0.72, "along b": 0.76, "normal to the ab plane": 0.82}, "electron_density_of_states_mass_mₑ": 0.75, "effective_density_of_conduction_states_at_300_K_per_cm3": 1.6e+19, "conduction_bottom_at": "Γ", "distance_to_the_next_conduction_band_eV": 1.15, "hole_mass_mₑ": 12, "hole_masses_by_direction_mₑ": {"at 10° from the normal to the ab plane": 8.7, "along b": 9.5, "at 10° from a": 36}, "hole_density_of_states_mass_mₑ": 18, "effective_density_of_valence_states_at_300_K_per_cm3": 1.9e+21, "valence_top_at": "near k = (1, 0.21, −0.5)", "distance_to_the_next_valence_band_eV": 0.01}, "ground_state": {"method": "r²SCAN", "program": "dft", "energy_above_hull_meV_per_atom": 59, "magnetic_order": "none"}, "notes_on_the_results": {"notes": ["The remaining notes are on the crystal's structure and ground state.", "Another structure of this formula, one built by analogy with a form of Na₃CeF₇, in space group Cm too, with much the same sites, lies 6 meV per atom below the crystal."], "on_the_method": {"known_error": "We have no test on bands as narrow as its holes', whose masses depend strongly on the functional, and whose real carriers often hop as small polarons."}}, "run_times": {"this_property": ["r²SCAN single point with band energies, 2 runs (11 atoms, 60 k-points): 5 s (bands at 1 k-point) and 37 s (bands at 95 k-points) on 4 vCPUs.", "r²SCAN single point with band energies, 4 runs (11 atoms, 60 k-points): from 6 s (bands at 216 k-points) to 29 s (bands at 305 k-points) on 16 vCPUs (Intel Xeon), summing to 67 s.", "BoltzTraP2, band interpolation and Boltzmann transport (11 atoms, 6 bands, 576 irreducible k-points): 9 s on 4 vCPUs (Intel Xeon).", "Together these used 21 vCPU-minutes."]}}